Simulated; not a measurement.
{"formula": "Si2ON2", "space_group": "Cmc2_1", "property": "a dopant's or impurity's charge states, levels and formation energy", "of": {"defect": "interstitial Ni"}, "series": ["Guests between the atoms in Si2ON2 (Cmc2_1)", "Ni between the atoms in different crystals"], "results": {"r²SCAN": {"method": {"name": "r²SCAN supercell at one k-point, searched from several starting structures in PBEsol, with more supplied afterwards, corrected for its size, and set against HSE06's band edges, with the energies of the states that are stable or nearly so from a larger supercell of 160 atoms", "program": "VASP 6.6.1 for the supercells and the alignment of the band edges, and our DFT code for the host's permittivities, gap in HSE06 and competing phases, with our own scripts for the search, the relaxations and the size correction", "known_error": "As it's run here, against 10 measured levels of interstitials (all in Si or Ge), this method was 0.08 eV off on average, or 7% of the gap (18% at worst), where guessing mid-gap is 27% off. Any that it didn't find in the gap (2) count as at its edge. That passed our mark. The tests of the method as it's run here weren't blind: the calculation, and our rules for which values count, were refined after results on those cases had been seen, though nothing was fitted to them. Formation energies were checked only for 8 interstitial 3d metals in Si, and were 0.43 eV (16%) from measured ones on average, and mostly too low.", "formation_energies": "They are VASP's, all lowered by 0.05 eV, which is our DFT code's difference from it on single points at a charge of +1, each with its own elements. That is because VASP's PAW files here are lighter."}, "values": {"host_band_gap_in_HSE06_eV": 6.62, "stable_charges": [2, 1, 0, -2], "further_charges_may_be_stable": true, "transition_levels": [{"charges": "+2/+1", "above_valence_band_eV": 1.45, "below_conduction_band_eV": 5.17}, {"charges": "+1/0", "above_valence_band_eV": 3.77, "below_conduction_band_eV": 2.85}, {"charges": "0/-2", "above_valence_band_eV": 4.83, "below_conduction_band_eV": 1.79}], "formation_energy_with_fermi_level_at_valence_band_top_eV": {"+2": -1.55, "+1": -0.1, "0": 3.67, "-1": 8.54, "-2": 13.33, "-3": 20.08, "-4": 27.36}, "formation_energy_with_fermi_level_in_mid_gap_eV": 3.21, "growth_for_these_energies": {"favours_the_defect": "most", "chemical_potentials_from_elements_at_0_K_eV": {"Ni": -0.02}, "in_equilibrium_with": ["N₂ gas at 1000 K and 1 bar", "solid Ni₃Si from the Materials Project", "solid SiO₂ from the Materials Project"]}, "unpaired_electrons": {"+2": 2, "+1": 1, "0": 0, "-2": 0}, "capture_of_a_carrier": {"charge_before": 0, "captures": "hole", "zero_phonon_line_eV": 3.77, "relaxation_energy_eV": 1.95, "mean_phonon_energy_meV": 53, "huang_rhys_factor": 37.0, "classical_barrier_to_nonradiative_capture_eV": 0.42, "emission_peak_if_radiative_eV": 1.82, "emission_width_at_300_K_eV": 0.86}}, "bader_charges": {"method": "Bader's partition of r²SCAN's density in our DFT code, on VASP's structures and spins, in units of e. They are usually much smaller than formal charges.", "by_the_cell's_charge": {"+2": {"guest": 1.21, "nearest_neighbours": [{"element": "O", "count": 3, "mean_charge": -1.66, "in_the_perfect_crystal": -1.7}, {"element": "N", "count": 2, "mean_charge": -2.28, "in_the_perfect_crystal": -2.41}]}, "+1": {"guest": 0.69, "nearest_neighbours": [{"element": "O", "count": 2, "mean_charge": -1.67, "in_the_perfect_crystal": -1.7}, {"element": "N", "count": 2, "mean_charge": -2.35, "in_the_perfect_crystal": -2.41}]}, "0": {"guest": 0.13, "nearest_neighbours": [{"element": "N", "count": 2, "mean_charge": -2.38, "in_the_perfect_crystal": -2.41}]}, "−2": {"guest": -0.76, "nearest_neighbours": [{"element": "Si", "count": 2, "mean_charge": 2.73, "in_the_perfect_crystal": 3.26}, {"element": "O", "count": 1, "mean_charge": -1.59, "in_the_perfect_crystal": -1.7}]}}}, "second_code": {"method": "Our DFT code repeated the stable states in r²SCAN as single points on VASP's structures and spins, with its own PAW files and its own energies of the elements. It then searched each for a lower electronic state, with the spin free and the atoms held. The structures, the band edges, any change in a larger supercell and any hydrogen-like estimate are taken from the first calculation, so those aren't checked.", "levels_above_valence_band": {"(+2/+1)": {"VASP_eV": 1.45, "dft_eV": 1.52, "difference_as_percent_of_the_gap": 1.1}, "(+1/0)": {"VASP_eV": 3.77, "dft_eV": 3.81, "difference_as_percent_of_the_gap": 0.7}, "(0/−2)": {"VASP_eV": 4.83, "dft_eV": 4.83, "difference_as_percent_of_the_gap": 0.0}}, "formation_energy_from_the_elements_in_mid_gap": {"VASP_eV": 3.24, "dft_eV": 3.19, "difference_as_percent": -1.5}, "search_by_charge": {"+2": "It found no state more than 0.05 eV lower.", "+1": "It found no state more than 0.05 eV lower.", "0": "It found no state more than 0.05 eV lower.", "−2": "It found no state more than 0.05 eV lower."}}, "g0w0": {"method": "Our DFT code ran G₀W₀ from r²SCAN, without spin–orbit coupling, on the host's own cell, with a k-mesh of 3×3×3, and on the defect's closed shells, with the supercell's 80 sites and one k-point. A closed shell's quasiparticle gives the level with the atoms held, and our own code corrects that for the cell's size, taking its charge as a point. VASP's energy of the relaxation that follows is added where an electron leaves, and subtracted where one arrives. A level that takes several electrons at once is the mean of its steps. These levels weren't converged in the cell's size or checked against measurements, and a d or f level can depend strongly on the functional from which G₀W₀ starts.", "host's_gap_eV": 7.62, "levels": {"(+1/0)": {"r²SCAN's_level_as_percent_of_HSE06's_gap": 57, "G₀W₀'s_level_above_its_valence_band_eV": 4.78, "as_percent_of_its_gap": 63, "steps": [{"from_charge": 0, "to_charge": 1, "G₀W₀'s_level_with_the_atoms_held_eV": 2.84, "r²SCAN's_relaxation_energy_eV": 1.95, "change_in_a_larger_supercell_eV": -0.01}]}, "(0/−2)": {"r²SCAN's_level_as_percent_of_HSE06's_gap": 73, "G₀W₀'s_level_above_its_valence_band_eV": 5.58, "as_percent_of_its_gap": 73, "steps": [{"from_charge": 0, "to_charge": -1, "G₀W₀'s_level_with_the_atoms_held_eV": 7.75, "r²SCAN's_relaxation_energy_eV": 2.09, "change_in_a_larger_supercell_eV": -0.05}, {"from_charge": -2, "to_charge": -1, "G₀W₀'s_level_with_the_atoms_held_eV": 3.5, "r²SCAN's_relaxation_energy_eV": 1.91, "change_in_a_larger_supercell_eV": 0.14}]}}}}, "HSE06": {"method": {"name": "HSE06 supercell at one k-point, with the atoms relaxed from where r²SCAN left them after a search in PBEsol, and also from where the other hybrid did, and from the structures that were supplied afterwards, and corrected for its size, with r²SCAN's changes of energy in a larger supercell of 160 atoms", "program": "Our DFT code, after the semilocal runs in VASP 6.6.1, with our own scripts for the search, the relaxations and the size correction", "known_error": "As it's run here, against 9 measured levels of interstitials (all in Si or Ge), this method was 0.13 eV off on average, or 12% of the gap (28% at worst), where guessing mid-gap is 26% off. Any that it didn't find in the gap (2) count as at its edge. That missed our pass mark, since it lacked over a fifth of the levels. It gave no value for 1 more. The tests of the method as it's run here weren't blind: the calculation, and our rules for which values count, were refined after results on those cases had been seen, though nothing was fitted to them."}, "values": {"host_band_gap_eV": 6.6, "stable_charges": [2, 1, 0, -1, -2], "transition_levels": [{"charges": "+2/+1", "above_valence_band_eV": 1.28, "below_conduction_band_eV": 5.31}, {"charges": "+1/0", "above_valence_band_eV": 4.29, "below_conduction_band_eV": 2.3}, {"charges": "0/-1", "above_valence_band_eV": 4.8, "below_conduction_band_eV": 1.79}, {"charges": "-1/-2", "above_valence_band_eV": 4.99, "below_conduction_band_eV": 1.61}], "capture_of_a_carrier": {"charge_before": 0, "captures": "hole", "zero_phonon_line_eV": 4.29, "relaxation_energy_eV": 1.9, "mean_phonon_energy_meV": 57, "huang_rhys_factor": 33.5, "classical_barrier_to_nonradiative_capture_eV": 0.75, "emission_peak_if_radiative_eV": 2.39, "emission_width_at_300_K_eV": 0.86}, "further_charges_may_be_stable": true}}, "DD-RSH-CAM": {"method": {"name": "DD-RSH-CAM supercell at one k-point, with the atoms relaxed from where r²SCAN left them after a search in PBEsol, and also from where the other hybrid did, and from the structures that were supplied afterwards, and corrected for its size, with r²SCAN's changes of energy in a larger supercell of 160 atoms", "program": "Our DFT code, after the semilocal runs in VASP 6.6.1, with our own scripts for the search, the relaxations and the size correction", "known_error": "As it's run here, against 9 measured levels of interstitials (all in Si or Ge), this method was 0.23 eV off on average, or 20% of the gap (54% at worst), and mostly too high, where guessing mid-gap is 26% off. Any that it didn't find in the gap (2) count as at its edge. That missed our pass mark, since it lacked over a fifth of the levels. It gave no value for 1 more. The tests of the method as it's run here weren't blind: the calculation, and our rules for which values count, were refined after results on those cases had been seen, though nothing was fitted to them."}, "values": {"host_band_gap_eV": 8.13, "stable_charges": [2, 1, -1, -2, -3], "transition_levels": [{"charges": "+2/+1", "above_valence_band_eV": 3.28, "below_conduction_band_eV": 4.84}, {"charges": "+1/-1", "above_valence_band_eV": 6.09, "below_conduction_band_eV": 2.04}, {"charges": "-1/-2", "above_valence_band_eV": 6.97, "below_conduction_band_eV": 1.15}, {"charges": "-2/-3", "above_valence_band_eV": 7.31, "below_conduction_band_eV": 0.81}], "capture_of_a_carrier": {"charge_before": 2, "captures": "electron", "zero_phonon_line_eV": 4.84, "relaxation_energy_eV": 0.82, "mean_phonon_energy_meV": 88, "huang_rhys_factor": 9.4, "classical_barrier_to_nonradiative_capture_eV": 4.9, "emission_peak_if_radiative_eV": 4.02, "emission_width_at_300_K_eV": 0.65}, "further_charges_may_be_stable": true}}}, "agreement": "The functionals r²SCAN, HSE06 and DD-RSH-CAM agree that this defect can turn positive (a donor level) or negative (an acceptor level), but not on its charges: in r²SCAN it is stable at a charge of +2, +1, 0 and −2; in HSE06 at +2, +1, 0, −1 and −2; in DD-RSH-CAM at +2, +1, −1, −2 and −3. A level counts here however deep it is, and needn't dope the crystal. Further charges may be stable in each. Of the levels that can be compared, (+2/+1) differs most: r²SCAN, HSE06 and DD-RSH-CAM put it 22%, 19% and 40% of the way up their gaps, and differ by 21% of the gap. These results aren't independent: they share the structures that were supplied, the hybrids otherwise start from r²SCAN's structures and spins, or from each other's, and try no other charge, and r²SCAN takes HSE06's band edges.", "formation_energy_from_the_elements_in_mid_gap": {"about": "The guest comes from its element at 0 K, and any atom that it replaces returns to its own, so no compound limits their chemical potentials. The Fermi level is in the middle of HSE06's gap, and each method has its own lowest charge there. The elements have r²SCAN's structures and magnetic orders in each method, but for weak moments and moves worth under 0.05 eV, and any change that r²SCAN found in a larger supercell is added in each. Unless it's noted otherwise, the r²SCAN and rev-vdW-DF2 values are VASP's, shifted by our DFT code's difference from it on single points in r²SCAN. The HSE06 value comes from the same code and supercells as its levels, with no dispersion forces. The rev-vdW-DF2 value comes from single points in VASP on r²SCAN's structures and spins, at each charge within 0.5 eV of the lowest in r²SCAN. HSE06's and rev-vdW-DF2's formation energies haven't been checked against measurements. The charge in mid-gap is +1 in r²SCAN, +1 in HSE06, 0 in rev-vdW-DF2. HSE06's value rests on elemental Ni, and a hybrid is poorly suited to a magnetic metal.", "r²SCAN": {"program": "VASP, shifted towards our DFT code", "charge": 1, "energy_eV": 3.19}, "HSE06": {"program": "our DFT code", "charge": 1, "energy_eV": 2.35, "by_charge_with_fermi_level_at_valence_band_top_eV": {"+2": -2.23, "+1": -0.94, "0": 3.35, "−1": 8.15, "−2": 13.14}}, "rev-vdW-DF2": {"program": "VASP, shifted towards our DFT code", "charge": 0, "energy_eV": 3.1}, "agreement": {"on_the_sign": "they agree", "spread_eV": 0.84, "spread_as_percent_of_the_mean_size": 29}}, "explaining_quantities": {"about": "These are for the first supercell, and the charges that came out stable, except those whose energy is only an estimate. Each functional relaxes from the last one's structure, and stops once it's predicted to gain under 8 meV more (16 in r²SCAN, after its first step), so distances may be a few hundredths of an Å off its own minimum, or still the last one's. One k-point can split bonds that should be equal, by as much as 6% for a soft centre in a narrow gap, and so a splitting of that size doesn't show a real distortion. A guest's move off its site may be false too. Orbitals are Kohn–Sham ones at the supercell's one k-point, which misses the band edges, and count from that functional's own valence-band top with no correction for the cell's charge, so they aren't transition levels. The nearest atoms needn't all be bonded.", "host_band_edges_on_r²SCAN's_structure_with_the_mean_potentials_aligned": {"r²SCAN": {"valence_band_top_eV": 0.0, "conduction_band_bottom_eV": 5.63}, "HSE06": {"valence_band_top_eV": -0.72, "conduction_band_bottom_eV": 5.9}}, "host_static_permittivity_in_r²SCAN_principal_values": [5.4, 6.1, 6.5], "r²SCAN": {"moments_and_shares": "within VASP's atomic spheres", "by_charge": {"+2": {"nearest_atoms_Å": {"O": [2.13, 2.41, 2.51], "N": [2.13, 2.13]}, "largest_move_of_a_host_atom_Å": 0.25, "the_cell's_moment_μB": 2, "moment_on_the_guest_μB": 1.62, "highest_filled_orbital": {"eV": -0.24, "percent_on_the_guest": 0}, "lowest_empty_orbital": {"eV": 0.89, "percent_on_the_guest": 87}}, "+1": {"nearest_atoms_Å": {"N": [2.07, 2.07], "O": [2.12, 2.51]}, "largest_move_of_a_host_atom_Å": 0.16, "the_cell's_moment_μB": 1, "moment_on_the_guest_μB": 0.94, "highest_filled_orbital": {"eV": 2.08, "percent_on_the_guest": 95}, "lowest_empty_orbital": {"eV": 3.49, "percent_on_the_guest": 93}}, "0": {"nearest_atoms_Å": {"N": [1.92, 1.94], "Si": [2.47, 2.49]}, "largest_move_of_a_host_atom_Å": 0.44, "the_cell's_moment_μB": 0, "highest_filled_orbital": {"eV": 2.39, "percent_on_the_guest": 90}, "lowest_empty_orbital": {"eV": 5.72, "percent_on_the_guest": 33}}, "-2": {"nearest_atoms_Å": {"O": [1.86], "Si": [2.07, 2.07], "N": [2.65]}, "largest_move_of_a_host_atom_Å": 2.89, "the_cell's_moment_μB": 0, "highest_filled_orbital": {"eV": 1.96, "percent_on_the_guest": 90}, "lowest_empty_orbital": {"eV": 5.21, "percent_on_the_guest": 45}}}}, "HSE06": {"moments_and_shares": "Hirshfeld's and Voronoi's, in our DFT code", "by_charge": {"+2": {"nearest_atoms_Å": {"N": [2.13, 2.13], "O": [2.13, 2.39, 2.51]}, "largest_move_of_a_host_atom_Å": 0.25, "the_cell's_moment_μB": 2, "moment_on_the_guest_μB": 1.74, "highest_filled_orbital": {"eV": -0.27, "percent_on_the_guest": 0}, "lowest_empty_orbital": {"eV": 2.54, "percent_on_the_guest": 82}}, "+1": {"nearest_atoms_Å": {"N": [2.12, 2.12], "O": [2.16, 2.53]}, "largest_move_of_a_host_atom_Å": 0.13, "the_cell's_moment_μB": 1, "moment_on_the_guest_μB": 0.95, "highest_filled_orbital": {"eV": 1.42, "percent_on_the_guest": 83}, "lowest_empty_orbital": {"eV": 6.02, "percent_on_the_guest": 79}}, "0": {"nearest_atoms_Å": {"N": [1.92, 1.94], "Si": [2.48, 2.5]}, "largest_move_of_a_host_atom_Å": 0.42, "the_cell's_moment_μB": 0, "highest_filled_orbital": {"eV": 2.38, "percent_on_the_guest": 74}, "lowest_empty_orbital": {"eV": 6.74, "percent_on_the_guest": 18}}, "-1": {"nearest_atoms_Å": {"N": [1.97, 1.98], "Si": [2.18, 2.18]}, "largest_move_of_a_host_atom_Å": 1.36, "the_cell's_moment_μB": 1, "moment_on_the_guest_μB": 0.73, "highest_filled_orbital": {"eV": 2.57, "percent_on_the_guest": 29}, "lowest_empty_orbital": {"eV": 5.68, "percent_on_the_guest": 60}}, "-2": {"nearest_atoms_Å": {"O": [1.87], "Si": [2.07, 2.07], "N": [2.64]}, "largest_move_of_a_host_atom_Å": 2.9, "the_cell's_moment_μB": 0, "highest_filled_orbital": {"eV": 1.74, "percent_on_the_guest": 72}, "lowest_empty_orbital": {"eV": 6.22, "percent_on_the_guest": 30}}}}, "DD-RSH-CAM": {"moments_and_shares": "Hirshfeld's and Voronoi's, in our DFT code", "by_charge": {"+2": {"nearest_atoms_Å": {"O": [2.16, 2.42, 2.49], "N": [2.16, 2.16]}, "largest_move_of_a_host_atom_Å": 0.29, "the_cell's_moment_μB": 2, "moment_on_the_guest_μB": 1.88, "highest_filled_orbital": {"eV": -0.29, "percent_on_the_guest": 0}, "lowest_empty_orbital": {"eV": 6.66, "percent_on_the_guest": 78}}, "+1": {"nearest_atoms_Å": {"N": [2.17, 2.17], "O": [2.21, 2.5, 2.67]}, "largest_move_of_a_host_atom_Å": 0.16, "the_cell's_moment_μB": 1, "moment_on_the_guest_μB": 0.97, "highest_filled_orbital": {"eV": 0.86, "percent_on_the_guest": 78}, "lowest_empty_orbital": {"eV": 7.98, "percent_on_the_guest": 28}}, "-1": {"nearest_atoms_Å": {"N": [2.03, 2.03], "Si": [2.25, 2.25], "O": [2.41]}, "largest_move_of_a_host_atom_Å": 1.39, "the_cell's_moment_μB": 1, "moment_on_the_guest_μB": 0.94, "highest_filled_orbital": {"eV": 2.55, "percent_on_the_guest": 21}, "lowest_empty_orbital": {"eV": 8.11, "percent_on_the_guest": 21}}, "-2": {"nearest_atoms_Å": {"O": [1.91], "Si": [2.14, 2.15], "N": [2.65]}, "largest_move_of_a_host_atom_Å": 3.03, "the_cell's_moment_μB": 0, "moment_on_the_guest_μB": 0.57, "highest_filled_orbital": {"eV": 2.47, "percent_on_the_guest": 31}, "lowest_empty_orbital": {"eV": 7.6, "percent_on_the_guest": 22}}, "-3": {"nearest_atoms_Å": {"O": [1.92], "Si": [2.17, 2.17], "N": [2.95]}, "largest_move_of_a_host_atom_Å": 3.07, "the_cell's_moment_μB": 1, "moment_on_the_guest_μB": 0.91, "highest_filled_orbital": {"eV": 4.67, "percent_on_the_guest": 23}, "lowest_empty_orbital": {"eV": 8.24, "percent_on_the_guest": 25}}}}}, "structure": {"host": {"relaxed_in": "r²SCAN", "relaxed_by": "our DFT code", "cell": {"a": 8.885, "b": 5.501, "c": 4.856}, "sites": [["Si", "8b", 0.1768, 0.1507, 0], ["O", "4a", 0, 0.2111, 0.0515], ["N", "8b", 0.2182, 0.1241, 0.6551]], "starting_structure": "a measured one from the Crystallography Open Database"}, "defect_in_r²SCAN": {"supercell_vectors_Å": [[8.885, -5.501, 0.0], [-8.885, -5.501, 0.0], [0.0, -5.501, -9.712]], "the_16_nearest_atoms_from_the_guest_by_charge_Å": {"+2": [["O", 0.0, 0.58, -2.05], ["N", -1.78, 1.01, 0.57], ["N", 1.78, 1.01, 0.57], ["O", 0.0, -2.4, 0.09], ["O", 0.0, 0.49, 2.46], ["Si", -2.92, -0.18, -0.13], ["Si", 2.92, -0.18, -0.13], ["Si", -1.58, 0.92, 2.34], ["Si", 1.58, 0.92, 2.34], ["O", 0.0, 2.97, 0.12], ["N", 2.48, -0.32, -1.78], ["N", 2.5, -1.66, 0.65], ["N", -2.5, -1.66, 0.65], ["N", -2.49, -0.32, -1.78], ["Si", 1.57, 2.65, -0.13], ["Si", -1.57, 2.65, -0.14]], "+1": [["N", -1.86, 0.67, 0.63], ["N", 1.86, 0.67, 0.63], ["O", 0.0, 0.19, -2.11], ["O", 0.0, 0.19, 2.51], ["O", 0.0, 2.68, 0.17], ["Si", 1.56, 2.26, -0.1], ["Si", -1.56, 2.26, -0.1], ["Si", 1.59, 0.55, 2.36], ["Si", -1.59, 0.55, 2.36], ["O", 0.0, -2.92, 0.16], ["Si", -2.89, -0.56, -0.1], ["Si", 2.89, -0.56, -0.1], ["Si", -1.59, 0.55, -2.51], ["Si", 1.59, 0.55, -2.51], ["N", -2.52, -0.69, -1.77], ["N", 2.52, -0.69, -1.77]], "0": [["N", -1.85, 0.37, 0.39], ["N", 1.87, 0.35, 0.41], ["Si", -1.47, 1.95, -0.39], ["Si", 1.52, 1.94, -0.37], ["Si", -1.46, 0.22, 2.11], ["O", 0.03, -0.14, -2.58], ["O", 0.03, 2.63, -0.18], ["Si", 1.57, 0.21, 2.14], ["O", 0.05, -0.13, 2.69], ["Si", -2.83, -0.87, -0.37], ["Si", 2.89, -0.88, -0.36], ["Si", -1.55, 0.23, -2.8], ["Si", 1.61, 0.22, -2.79], ["N", -1.89, 1.75, -2.05], ["O", 0.04, -3.3, -0.11], ["N", 1.96, 1.73, -2.03]], "-2": [["O", 0.0, -1.6, 0.95], ["Si", 1.53, 1.19, -0.71], ["Si", -1.54, 1.19, -0.71], ["N", 2.65, 0.01, 0.02], ["N", -2.66, 0.01, 0.02], ["Si", 1.32, -2.49, 1.74], ["Si", -1.32, -2.49, 1.74], ["N", 1.91, 2.75, 0.02], ["N", -1.91, 2.75, 0.02], ["Si", 2.9, -1.54, -0.7], ["Si", 2.89, 0.13, 1.71], ["Si", -2.91, -1.54, -0.7], ["Si", -2.89, 0.13, 1.71], ["N", 1.97, 1.39, -2.39], ["N", -1.98, 1.39, -2.39], ["N", 2.03, -2.79, 0.08]]}}}, "notes": {"on all the methods": ["Charges from +4 to −4 were calculated, in a supercell of 80 atoms whose images lie 10.4 Å apart. There, at one mean-value k-point, away from Γ, VASP relaxed 169 defect structures with PBEsol, and then, with r²SCAN, the best at each charge that the defect held. A relaxation stops, often at its first step in the second functional, once it is predicted to gain under 4 meV more in the first or 8 meV in the second (16 after its first step), and that gain is counted. One that runs out of steps may have up to 50 meV left. The size correction (after Kumagai and Oba) uses a static permittivity of 5.4 to 6.5 by axis. Of the structures in PBEsol, 84 began from random places, at charges of +2, +1, 0, −1, −2, −3 and −4, and one of these came to no usable end. Where PBEsol left other forms near the best there, the lowest few were relaxed in r²SCAN too. Last, 13 in PBEsol began from the best structure of a nearby charge. That stage, with its finds carried to nearby charges, lowered the first supercell's own state by 0.34 eV at −2 and 0.22 eV at −3. Since the first supercell's size can decide between close structures, three more of them, at charges of +1, 0 and −1, were relaxed in r²SCAN in a larger one too. No clearly lower state came of that. After all that, two more structures were supplied, since other runs of ours suggested a lower state or a further stable charge. At −2 and −3 there were two that we had reached by relaxations, at this charge or others, from a starting structure with the guest in a host atom's place and that atom beside it. Each was relaxed in r²SCAN in the first supercell and, if it was sound there, in the larger one, which decides. That lowered r²SCAN's own state by 0.33 eV at −2 and 0.75 eV at −3. Each form that we had reached so was also tried in PBEsol at any nearby charge where it seemed promising, and only the best were supplied.", "The search was cut short on the side of more negative charges, so one that isn't counted may be stable near the conduction band.", "But for what was supplied, only its likeliest places and some random ones were calculated, so a lower one may have been missed.", "A guest that takes a host atom's site, and leaves that atom between the others, can count as this defect too, but the search often misses such forms. The values aren't compared with those of the two as separate defects, which may cost less.", "Only the nearest neighbours are listed, so longer bonds may be left out.", "Every value leaves out spin–orbit coupling, which in r²SCAN hardly changes the host's gap.", "The host was relaxed with its symmetry kept. On a coarser k-mesh that both codes took, VASP's gap with the supercell's PAW files differs from our DFT code's in HSE06 by +0.005 eV (+0.1%), and in DD-RSH-CAM by +0.015 eV (+0.2%).", "DD-RSH-CAM's share of exact exchange comes from the electronic permittivity in r²SCAN, and wasn't made self-consistent. Fitted to the screening in the random-phase approximation on r²SCAN's bands, its inverse range is 1.41 Å⁻¹.", "The search can still miss a lower structure. In 91 settled defects of a random sample, twelve further random starting structures at each charge that they held lowered the least energy at some Fermi level by over 0.1 eV in 11, in r²SCAN's first supercell. The median of those falls was 0.4 eV (17% of the gap), and the largest 1.9 eV. Counting unstable charges too, 27 of 424 states fell by over 0.1 eV. This record's values include no such further random structures.", "At a charge of −2 and −3, the stage with random starts replaced the search's earlier state, for a gain of under 0.5 eV. That earlier state didn't go on to any larger supercell or hybrid, where it could be the lower. ", "To scale any error here, 0.1 eV is 1.5% of this crystal's gap in HSE06. The tests and other runs of ours that the methods' notes cite mostly used earlier builds of the programs."], "on r²SCAN": ["Aligned by the mean electrostatic potential, HSE06's valence-band top lies 0.72 eV below r²SCAN's, and its conduction-band bottom 0.27 eV above r²SCAN's, whose gap is 5.63 eV with the supercell's settings. Unless it is said below, a deep level stays put while those edges move, so its depth changes by that edge's shift.", "With r²SCAN, VASP also relaxed the states that are stable or nearly so in a larger supercell, of 160 atoms whose images lie 13.2 Å apart, and corrected them likewise. That changed their energies by −0.02 eV at +2, 0.00 eV at +1, −0.01 eV at 0, −0.06 eV at −1, +0.08 eV at −2, −0.04 eV at −3 and +0.35 eV at −4. The results include those changes, while the structures and the relaxation that follows a capture are the first cell's. Any other charge takes the change of the nearest one that was repeated. Counting from the valence-band top, the first cell alone gave (+2/+1) at 1.43 eV; (+1/0) at 3.78 eV; (0/−2) at 4.78 eV.", "The level (0/−2) takes more than one electron at once, but there the charge −1 lies 0.05 eV higher, so near that a negative U isn't shown.", "At a charge of +2, with two unpaired electrons and 85% of the atoms' spin on one Ni, it has 3 O at 2.13 to 2.51 Å and 2 N at 2.13 Å. At a charge of +1, with one unpaired electron and 93% of the atoms' spin on one Ni, it has 2 N at 2.07 Å and 2 O at 2.12 to 2.51 Å. At a charge of 0, it has 2 N at 1.93 Å. At a charge of −2, it has 1 O at 1.86 Å and 2 Si at 2.07 Å, and one O atom has moved 2.9 Å off its site.", "At a charge of −4 it or the atoms near it can rearrange, but the best such structure that was found misses being stable by 0.80 eV where it comes nearest: it has 5 Si at 2.33 to 2.59 Å, 2 N at 2.33 to 2.42 Å and 1 O at 2.67 Å, and one Si atom has moved 1.3 Å towards it.", "From its element at 0 K, whatever else that would form, it costs 0.02 eV less.", "At a charge of 0 the defect can capture a hole from the valence-band top, which frees 3.77 eV. The atoms then move, by 4.2 amu^½ Å in mass-weighted distance, and give 1.95 eV to phonons, so the emission peaks at 1.82 eV. Of that relaxation, 0.33 eV is the correction for the cell's size, mostly for the ions' polarisation beyond it. The motion and its forces are only those within the cell. By the forces that set off that motion, the phonons' mean energy is 53 meV, and so the Huang–Rhys factor is 37. That makes the band 0.76 eV wide at half its height in the cold, and 0.86 eV at 300 K. The two states' parabolas cross 0.42 eV up, which is the classical barrier to capture without light. Any error in HSE06's gap passes into these energies. Stiff modes rule the phonons' mean energy, so the Huang–Rhys factor is a lower bound. This isn't the light of a transition within Ni's own d or f shells, which wasn't calculated. The hole is taken from its band's edge, though by this method it first traps itself in this crystal, by 0.26 eV, which would lower the zero-phonon line by as much. In our tests of an earlier version of this method in GaN, emission peaks were 0.15 to 0.9 eV too low, or 4 to 26% of its gap.", "Where Ni has a partly filled d or f shell, its levels are less sure, since r²SCAN misplaces such a shell.", "N₂ and O₂ are taken as no richer than at 1000 K and 1 bar, and all else is at 0 K. With the Fermi level less than 0.78 eV above the valence-band top its energy is below zero, so it would form until it had pushed the Fermi level back.", "The size correction reaches 3.1 eV in the first supercell, so the energy at a charge of +2, −3 and −4 is less sure. HSE06 often makes so wide a gap too narrow, by a few tenths of an eV or, in the widest, by over 2 eV, so levels may lie further from one edge or both than is given, and one just inside the true gap may be missed. The edges' error also passes into the formation energies of charged states, and of those with a shallow or localised carrier.", "The chemical potentials rest on energies at 0 K in r²SCAN, by our DFT code, of the elements, the host and any competing phases, each relaxed within its symmetry and searched for lower magnetic states in small cells. Those phases were picked from lists of known and predicted crystals by earlier calculations and learned potentials' estimates, so one may have been missed. Unmeasured cells that seem to be only the host with a little of the guest weren't counted."], "on HSE06": ["Our DFT code then relaxed the perfect cell and eleven of the defect's structures in HSE06, on the same lattice. The perfect cell's atoms hardly moved. The valence-band top and the gap of 6.60 eV are HSE06's by our DFT code for the crystal's own cell, whose atoms were relaxed likewise, but on a k-mesh and with its symmetry kept. That narrowed the gap by 0.02 eV.", "At each structure's end our DFT code searched for a lower electronic state, with the net spin free. The atoms were held in that search, so it can miss a state that is lower only once they have moved. For the states that count it found none more than 0.03 eV lower.", "At a charge of 0 the defect was also relaxed from the structure and spin that it has in DD-RSH-CAM, which gave no clearly lower state that it holds tightly. At a charge of −4 the defect was also relaxed from the structure and spin that it has in DD-RSH-CAM, which gave no clearly lower state that it holds tightly. Last, this hybrid relaxed the defect straight from each supplied structure. At −2 and −3 that gave the state that counts, whose gain on relaxing is from there.", "With r²SCAN, VASP also relaxed the states that are stable or nearly so in a larger supercell, of 160 atoms whose images lie 13.2 Å apart, and corrected them likewise. That changed their energies by −0.02 eV at +2, 0.00 eV at +1, −0.01 eV at 0, −0.06 eV at −1, +0.08 eV at −2, −0.04 eV at −3 and +0.35 eV at −4. HSE06 wasn't run in that cell, and its energies at those charges are given the same changes. Any other charge takes the change of the nearest one that was repeated.", "As the Fermi level rises through the gap, the defect's charge goes from +2 to +1, then 0, then −1, then −2. (+2/+1) lies 1.28 eV above the valence-band top and 5.31 eV below the conduction-band bottom. (+1/0) lies 4.29 eV above the valence-band top and 2.30 eV below the conduction-band bottom. (0/−1) lies 4.80 eV above the valence-band top and 1.79 eV below the conduction-band bottom. (−1/−2) lies 4.99 eV above the valence-band top and 1.61 eV below the conduction-band bottom.", "Counting from the valence-band top, the study from r²SCAN's energies, in HSE06's gap of 6.62 eV on r²SCAN's structure, has (+2/+1) at 1.45 eV; (+1/0) at 3.77 eV; (0/−2) at 4.83 eV.", "At a charge of +2, with two unpaired electrons and 87% of the atoms' spin on one Ni, it has 3 O at 2.13 to 2.51 Å and 2 N at 2.13 Å. At a charge of +1, with one unpaired electron and 92% of the atoms' spin on one Ni, it has 2 N at 2.12 Å and 2 O at 2.16 to 2.53 Å. At a charge of 0, it has 2 N at 1.93 Å. At a charge of −1, with one unpaired electron and 73% of the atoms' spin on one Ni, it has 2 N at 1.98 Å and 2 Si at 2.18 Å, and one O atom has moved 1.4 Å away from it. At a charge of −2, it has 1 O at 1.87 Å and 2 Si at 2.07 Å, and one O atom has moved 2.9 Å off its site.", "At a charge of −4 it can rearrange, but the best such structure that was found misses being stable by 0.73 eV where it comes nearest: it has 5 Si at 2.33 to 2.60 Å, 2 N at 2.34 to 2.42 Å and 1 O at 2.68 Å, and one Si atom has moved 1.3 Å towards it.", "The defect's own relaxation in HSE06 gained 0.01 eV at +2, 0.03 eV at +1, 0.02 eV at 0, 0.06 eV at −1, 0.02 eV at −2, 0.02 eV at −3 and 0.03 eV at −4.", "At a charge of 0 the defect can capture a hole from the valence-band top, which frees 4.29 eV. The atoms then move, by 4.5 amu^½ Å in mass-weighted distance, and give 1.90 eV to phonons, so the emission peaks at 2.39 eV. Of that relaxation, 0.32 eV is the correction for the cell's size, mostly for the ions' polarisation beyond it. The motion and its forces are only those within the cell. By the forces that set off that motion, the phonons' mean energy is 57 meV, and so the Huang–Rhys factor is 34. That makes the band 0.77 eV wide at half its height in the cold, and 0.86 eV at 300 K. The two states' parabolas cross 0.75 eV up, which is the classical barrier to capture without light. Any error in HSE06's gap passes into these energies. Stiff modes rule the phonons' mean energy, so the Huang–Rhys factor is a lower bound. This isn't the light of a transition within Ni's own d or f shells, which wasn't calculated. This hybrid's light, as it's calculated here, wasn't checked against measurement.", "Where Ni has a partly filled d or f shell, its levels are less sure, since its starting structures and spins come mostly from semilocal functionals, and a hybrid too can misplace such a shell.", "The charge −1 is stable by only 0.10 eV, which is within this method's error, so it may not be stable at all. HSE06 often makes so wide a gap too narrow, by a few tenths of an eV or, in the widest, by over 2 eV, so levels may lie further from one edge or both than is given, and one just inside the true gap may be missed."], "on DD-RSH-CAM": ["Our DFT code then relaxed the perfect cell and eleven of the defect's structures in DD-RSH-CAM, on the same lattice. The perfect cell's atoms moved by up to 0.09 Å, which gained 0.27 eV, and the defect's structures were given the same moves beforehand. The valence-band top and the gap of 8.13 eV are DD-RSH-CAM's by our DFT code for the crystal's own cell, whose atoms were relaxed likewise, but on a k-mesh and with its symmetry kept. That narrowed the gap by 0.09 eV. DD-RSH-CAM's share of exact exchange falls from 100% at short range to 31% at long range, which is the inverse of the crystal's electronic permittivity, and is half way between at 0.3 Å.", "At each structure's end our DFT code searched for a lower electronic state, with the net spin free. The atoms were held in that search, so it can miss a state that is lower only once they have moved. At a charge of 0 the state that counts is that search's, with opposed moments and no net spin, and lies 0.61 eV below the state with no net spin from which the search began, which is part of its gain on relaxing. At a charge of −2 the state that counts is that search's, with opposed moments and no net spin, and lies 0.16 eV below the state with no net spin from which the search began, which is part of its gain on relaxing. At a charge of −4 the state that counts is that search's, with opposed moments and no net spin, and lies 0.31 eV below the state with no net spin from which the search began, which is part of its gain on relaxing.", "At a charge of 0 the defect was also relaxed from the structure and spin that it has in HSE06, which gave no clearly lower state that it holds tightly. At a charge of −4 the defect was also relaxed from the structure and spin that it has in HSE06, which gave no clearly lower state that it holds tightly. Last, this hybrid relaxed the defect straight from each supplied structure. At −2 and −3 that gave the state that counts, whose gain on relaxing is from there.", "With r²SCAN, VASP also relaxed the states that are stable or nearly so in a larger supercell, of 160 atoms whose images lie 13.2 Å apart, and corrected them likewise. That changed their energies by −0.02 eV at +2, 0.00 eV at +1, −0.01 eV at 0, −0.06 eV at −1, +0.08 eV at −2, −0.04 eV at −3 and +0.35 eV at −4. DD-RSH-CAM wasn't run in that cell, and its energies at those charges are given the same changes. Any other charge takes the change of the nearest one that was repeated.", "As the Fermi level rises through the gap, the defect's charge goes from +2 to +1, then −1, then −2, then −3. (+2/+1) lies 3.28 eV above the valence-band top and 4.84 eV below the conduction-band bottom. (+1/−1) lies 6.09 eV above the valence-band top and 2.04 eV below the conduction-band bottom. It takes more than one electron at once (negative U), and there the charge 0 lies 0.48 eV higher. (−1/−2) lies 6.97 eV above the valence-band top and 1.15 eV below the conduction-band bottom. (−2/−3) lies 7.31 eV above the valence-band top and 0.81 eV below the conduction-band bottom.", "Counting from the valence-band top, the study from r²SCAN's energies, in HSE06's gap of 6.6 eV, has (+2/+1) at 1.45 eV; (+1/0) at 3.77 eV; (0/−2) at 4.83 eV. That puts (+2/+1) 5.17 eV, (+1/0) 2.85 eV and (0/−2) 1.79 eV below HSE06's conduction-band bottom.", "At a charge of +2, with two unpaired electrons and 94% of the atoms' spin on one Ni, it has 3 O at 2.16 to 2.49 Å and 2 N at 2.16 Å. At a charge of +1, with one unpaired electron and 95% of the atoms' spin on one Ni, it has 2 N at 2.17 Å and 2 O at 2.21 to 2.50 Å. At a charge of −1, with one unpaired electron and 92% of the atoms' spin on one Ni, it has 2 N at 2.03 Å, 2 Si at 2.25 Å and 1 O at 2.41 Å, and one O atom has moved 1.4 Å away from it. At a charge of −2, it has 1 O at 1.91 Å and 2 Si at 2.15 Å, and one O atom has moved 3.0 Å off its site. At a charge of −3, with one unpaired electron and 88% of the atoms' spin on one Ni, it has 1 O at 1.92 Å and 2 Si at 2.17 Å, and one O atom has moved 3.1 Å off its site.", "At a charge of 0 it can rearrange, but the best such structure that was found misses being stable by 0.48 eV where it comes nearest: it has 2 N at 2.16 Å and 1 O at 2.40 Å.", "The defect's own relaxation in DD-RSH-CAM gained 0.03 eV at +2, 0.07 eV at +1, 0.69 eV at 0, 0.25 eV at −1, 0.55 eV at −2, 0.57 eV at −3 and 0.56 eV at −4.", "At a charge of +2 the defect can capture an electron from the conduction-band bottom, which frees 4.84 eV. The atoms then move, by 2.2 amu^½ Å in mass-weighted distance, and give 0.82 eV to phonons, so the emission peaks at 4.02 eV. Of that relaxation, 0.31 eV is the correction for the cell's size, mostly for the ions' polarisation beyond it. The motion and its forces are only those within the cell. By the forces that set off that motion, the phonons' mean energy is 88 meV, and so the Huang–Rhys factor is 9.4. That makes the band 0.63 eV wide at half its height in the cold, and 0.65 eV at 300 K. The two states' parabolas cross 4.9 eV up, which is the classical barrier to capture without light. Any error in DD-RSH-CAM's gap passes into these energies. Stiff modes rule the phonons' mean energy, so the Huang–Rhys factor is a lower bound. This isn't the light of a transition within Ni's own d or f shells, which wasn't calculated. This hybrid's light, as it's calculated here, wasn't checked against measurement.", "Where Ni has a partly filled d or f shell, its levels are less sure, since its starting structures and spins come mostly from semilocal functionals, and a hybrid too can misplace such a shell.", "In the study in r²SCAN, the last electron at a charge of −3 is bound hardly more deeply, if at all, than one that traps itself in the perfect crystal, which gains perhaps 0.17 eV with its self-interaction avoided. So it may belong or pass to the host, and that charge may not be stable. In our tests on oxides of Zn, Cd or main-group metals, DD-RSH-CAM's gap was usually wider than the measured one, in nine of them by 0.7 eV on average. So this gap may be too wide, and levels may lie nearer one edge or both than is given."]}, "run_times": ["HSE06 single point, with a search for lower states, in our DFT code (80 atoms): 14 s on one H200.", "HSE06 relaxation, with a search for lower states, in our DFT code (80 atoms): 10 s on one H200.", "HSE06 band edges of the host in our DFT code (10 atoms): 11 s on 16 vCPUs (AMD EPYC).", "HSE06 relaxation of the host's own cell in our DFT code (10 atoms): 100 s on 8 vCPUs (Intel Xeon).", "HSE06 band edges of the host in our DFT code (10 atoms): 27 s on 8 vCPUs (Intel Xeon).", "HSE06 relaxation, with a search for lower states, in our DFT code, 10 runs (81 atoms): 366 to 1,194 s each on 8 vCPUs (AMD EPYC, Intel Xeon).", "DD-RSH-CAM single point, with a search for lower states, in our DFT code (80 atoms): 16 s on one H200.", "DD-RSH-CAM relaxation, with a search for lower states, in our DFT code (80 atoms): 15 s on one H200.", "DD-RSH-CAM band edges of the host in our DFT code (10 atoms): 16 s on 16 vCPUs (AMD EPYC).", "DD-RSH-CAM relaxation of the host's own cell in our DFT code (10 atoms): 52 s on 8 vCPUs (AMD EPYC).", "DD-RSH-CAM band edges of the host in our DFT code (10 atoms): 79 s on 8 vCPUs (Intel Xeon).", "DD-RSH-CAM relaxation, with a search for lower states, in our DFT code, 9 runs (81 atoms): 1,023 to 7,084 s each on 8 vCPUs (AMD EPYC, Intel Xeon).", "HSE06 relaxation, with a search for lower states, in our DFT code, 2 runs (81 atoms): 16 to 20 s each on one H100.", "HSE06 single point, with a search for lower states, in our DFT code (81 atoms): 680 s on 8 vCPUs (Intel Xeon).", "DD-RSH-CAM relaxation, with a search for lower states, in our DFT code, 2 runs (81 atoms): 56 to 88 s each on one H100.", "DD-RSH-CAM single point, with a search for lower states, in our DFT code (81 atoms): 860 s on 8 vCPUs (AMD EPYC).", "HSE06 single point of a reference in our DFT code (1 atoms): 104 s on 8 vCPUs (AMD EPYC).", "r²SCAN single point, with a search for lower states, in our DFT code, 5 runs (80 to 81 atoms): 29 to 97 s each on 8 vCPUs (AMD EPYC, AMD EPYC 9755, Intel Xeon).", "r²SCAN single point of a reference in our DFT code (1 atoms): 5 s on 8 vCPUs (AMD EPYC).", "G₀W₀ of the host in our DFT code (10 atoms): 10 s on 16 vCPUs (AMD EPYC).", "G₀W₀ of a doped supercell in our DFT code, 2 runs (81 atoms): 76 to 144 s each on 16 vCPUs (AMD EPYC 9755, Intel Xeon)."]}